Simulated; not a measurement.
{"material": "amorphous SiO₂/largely crystalline HfO₂ with an oxide layer of 50% Ge and 50% Ra", "family": "dipole layers between amorphous silica and largely crystalline hafnia", "design": {"dopant": "Ra", "codopant": "Ge", "share": 50}, "added_cations_1e14_per_cm2": {"Ge": 3.63, "Ra": 3.63}, "method": "Learned potentials made this structure. NEP89 quenched the two films, and PET-MAD relaxed them, and then, with every mass set to 25 u, melted the middle of the stack at 5000 K, held it at 3200 K for 4.5 ps, cooled it to 1400 K in 9 ps and then to 100 K, and relaxed it. r²SCAN at 500 eV (PAW, Γ point, dipole correction) then relaxed it for up to 12 steps, towards 0.12 eV/Å. Atoms tagged 0 stayed where the potentials put them, and those tagged 2 moved as one body. The undoped stacks' and crystalline oxides' values were calculated beforehand in the DFT code, with the same PAW files. A threshold shift is the vacuum step of a blank, which is the same stack with a layer of HfO₂, less this stack's.", "check_against_measurements": "This method missed its check: for six elements, differences between mean shifts were 0.32 V off, where 0.25 was allowed and predicting no change gives 0.44. That supports a large change's direction, and not its size. The other quantities are unchecked. No measured shift was compared for Ge. No measured shift was compared for Ra.", "limits": "There is no silicon channel, gate metal or fixed charge, and the layer was put at the interface by hand. The potentials have no explicit long-range electrostatics. PET-MAD's energies favour large dipoles more than r²SCAN's do, so it probably exaggerates differences between layers. The slab's free faces can set its gap. The melt's height is fixed by an assumed volume for each oxide, which the added thickness mostly repeats.", "note": "This is one small glass. Its step scatters from glass to glass by 0.6 to 1.2 V, depending on the layer, so only the mean of many is a prediction. A state's shares are as the DFT code divides it among the atoms, and another division would give other shares.", "zero_of_the_shifts": "The blank only adds HfO₂ to HfO₂, which should shift nothing, yet its vacuum step lies 0.26 ± 0.05 V from that of the stack with no layer, for an unknown cause. So the zero of these shifts is unsure by about that much, and those from the blank were mostly more negative than the measured ones.", "threshold_shift_of_all_cells_V": {"mean": -0.895, "standard_error": 0.082, "cells": 118, "mean_from_the_stack_with_no_layer": -0.644}, "r2SCAN": {"vacuum_step_hafnia_less_silica_eV": -0.84, "slab_gap_eV": 3.902, "highest_filled_state_shares": {"O": 0.95, "Si": 0.0, "Hf": 0.02, "Ge": 0.02, "Ra": 0.01}, "lowest_empty_state_shares": {"O": 0.58, "Si": 0.04, "Hf": 0.13, "Ge": 0.21, "Ra": 0.04}, "threshold_shift_V": -1.055, "largest_force_left_eV_per_angstrom": 0.292, "dopants": {"Ge": {"effective_coordination_number": 3.94, "oxygen_bond_angstrom": 1.755, "share_of_its_oxygens_on_Si": 0.4, "share_of_its_oxygens_on_Hf": 0.53}, "Ra": {"effective_coordination_number": 6.72, "oxygen_bond_angstrom": 2.823, "share_of_its_oxygens_on_Si": 0.15, "share_of_its_oxygens_on_Hf": 0.81}}, "Si_O_Si_bridges": 43, "oxygens_on_one_Si": 10, "O_O_bonds": 0}, "structure_from_the_learned_potentials": {"cell_angstrom": [10.5, 10.5, 30.0], "elements": "O O O O Si Si O Si Si Si Si O O Si O O O O Si O O O Si O O O Si Si O Si Si Si Si O O O O Si O O O Si O Si O O O O Si O O O O O O Si Si O Si O O O O O Si O O O O Si O O Hf O O O O O O O O O O O O O O Hf O Hf O Hf O O Hf O O O O O Hf Hf O Hf O O O O O Hf O Hf Hf Hf O Hf O Hf O Hf O O O O O O Hf Hf Hf O Hf O O O Hf Hf Hf O O O O Hf Hf O O O O O Ge O O O Ra Ge O O O Ra Ra Ge O Ra O Ge", "tags": "11100110101111110100100100100100010101110111101110000011010011101010010111211112112221122211221212112121222222211222121212121112221211212112111211111111111111111111", "positions_angstrom": [[1.978, 2.964, 10.323], [0.332, 6.222, 13.735], [9.484, 4.154, 12.696], [1.158, 9.436, 7.468], [10.282, 9.322, 8.274], [7.734, 7.275, 12.056], [5.955, 3.382, 17.143], [3.871, 9.848, 6.782], [2.108, 1.799, 11.409], [7.702, 5.45, 6.733], [3.972, 0.172, 9.67], [3.484, 6.857, 10.77], [1.148, 5.169, 11.458], [0.277, 6.475, 15.333], [6.614, 8.506, 12.04], [7.83, 5.732, 11.538], [6.388, 6.367, 6.534], [0.467, 5.192, 16.288], [8.786, 3.986, 9.126], [4.925, 8.612, 6.612], [10.305, 4.425, 9.414], [4.45, 1.598, 9.103], [5.206, 7.167, 7.295], [7.967, 10.301, 10.726], [5.641, 7.363, 8.86], [8.546, 9.056, 5.694], [4.051, 6.365, 12.292], [4.771, 2.083, 7.59], [7.656, 3.997, 5.999], [1.287, 4.406, 10.019], [1.164, 9.407, 5.856], [3.706, 4.853, 8.19], [9.131, 0.048, 6.097], [4.82, 4.967, 9.371], [3.899, 6.18, 7.255], [8.131, 3.432, 10.464], [9.299, 10.493, 7.727], [8.081, 4.201, 11.881], [6.381, 0.647, 12.678], [1.296, 7.665, 15.679], [9.624, 7.906, 7.813], [9.317, 9.399, 11.0], [1.284, 3.8, 13.765], [7.261, 1.851, 13.359], [5.206, 10.063, 10.542], [0.422, 7.996, 5.448], [2.766, 0.45, 10.749], [5.563, 6.27, 11.568], [4.947, 6.444, 10.052], [3.931, 3.467, 7.358], [6.352, 2.299, 7.458], [4.395, 0.877, 6.547], [0.125, 0.099, 5.39], [2.744, 9.601, 5.597], [8.83, 1.48, 13.321], [10.26, 0.753, 13.074], [9.46, 7.758, 6.178], [8.899, 7.857, 11.083], [7.792, 2.586, 6.804], [8.871, 6.288, 5.958], [8.2, 7.234, 13.586], [6.997, 3.296, 12.671], [2.907, 9.922, 18.543], [8.246, 1.367, 5.815], [6.54, 10.019, 11.473], [8.867, 2.793, 8.016], [0.604, 1.519, 11.897], [2.251, 5.004, 8.889], [7.91, 5.144, 8.339], [0.42, 4.857, 12.872], [3.472, 9.816, 8.37], [10.437, 9.538, 9.852], [7.449, 2.932, 18.66], [8.538, 3.568, 16.825], [1.529, 9.419, 24.607], [0.398, 10.036, 17.366], [0.563, 6.99, 18.373], [0.649, 0.602, 14.362], [8.547, 4.442, 19.357], [6.772, 5.92, 24.61], [8.799, 7.442, 18.824], [0.424, 4.246, 18.686], [1.844, 7.668, 22.79], [9.587, 9.424, 24.557], [9.583, 5.928, 24.564], [0.475, 9.716, 20.203], [3.177, 2.335, 20.94], [5.624, 0.671, 24.178], [4.374, 4.178, 22.597], [8.216, 5.924, 23.088], [8.405, 9.391, 20.939], [9.866, 7.683, 20.477], [4.374, 0.671, 22.592], [7.099, 4.173, 22.794], [1.847, 5.615, 19.186], [7.098, 0.672, 22.794], [3.002, 5.785, 20.911], [4.33, 5.931, 24.555], [3.47, 4.34, 18.587], [3.828, 7.315, 13.526], [5.628, 4.172, 24.181], [9.424, 0.569, 20.396], [7.098, 7.672, 22.796], [10.051, 3.851, 20.563], [1.847, 0.671, 22.79], [9.626, 0.672, 22.604], [9.586, 2.422, 24.558], [6.772, 9.422, 24.61], [1.844, 4.175, 22.784], [2.962, 9.42, 23.074], [4.331, 9.423, 24.547], [2.13, 0.742, 19.995], [9.424, 5.598, 17.728], [0.381, 0.67, 24.185], [9.625, 4.175, 22.605], [5.623, 7.672, 24.182], [5.433, 5.77, 20.34], [0.382, 4.171, 24.185], [8.281, 6.348, 21.022], [0.379, 7.669, 24.188], [5.737, 8.195, 19.472], [1.528, 5.917, 24.608], [3.264, 9.431, 20.949], [1.528, 2.424, 24.601], [9.21, 6.803, 15.923], [5.102, 0.945, 17.742], [3.943, 2.679, 17.21], [2.964, 5.922, 23.076], [8.214, 9.422, 23.086], [4.331, 2.423, 24.546], [4.368, 4.049, 20.455], [6.772, 2.422, 24.605], [2.511, 1.899, 18.392], [8.303, 1.159, 18.769], [8.216, 2.422, 23.084], [4.088, 7.59, 20.388], [2.963, 2.424, 23.072], [8.493, 2.436, 20.974], [0.468, 1.974, 20.301], [9.626, 7.669, 22.604], [0.377, 5.838, 20.681], [7.03, 6.626, 19.435], [1.556, 8.596, 17.504], [4.373, 7.671, 22.594], [7.285, 5.775, 17.67], [5.831, 2.894, 19.807], [3.594, 3.67, 15.377], [3.107, 2.12, 12.701], [7.576, 6.872, 15.163], [6.37, 7.871, 15.742], [9.968, 9.788, 12.423], [6.877, 2.155, 14.917], [5.8, 0.186, 20.305], [3.022, 3.579, 13.727], [3.237, 1.138, 15.97], [3.055, 7.221, 18.696], [3.746, 4.824, 12.757], [4.353, 6.45, 16.106], [2.869, 9.709, 13.753], [3.838, 10.414, 17.106], [3.448, 8.924, 16.295], [0.347, 1.943, 16.542], [6.93, 5.16, 14.915], [7.091, 3.671, 15.804]]}, "structure_after_r2SCAN": {"cell_angstrom": [10.5, 10.5, 30.0], "elements": "O O O O Si Si O Si Si Si Si O O Si O O O O Si O O O Si O O O Si Si O Si Si Si Si O O O O Si O O O Si O Si O O O O Si O O O O O O Si Si O Si O O O O O Si O O O O Si O O Hf O O O O O O O O O O O O O O Hf O Hf O Hf O O Hf O O O O O Hf Hf O Hf O O O O O Hf O Hf Hf Hf O Hf O Hf O Hf O O O O O O Hf Hf Hf O Hf O O O Hf Hf Hf O O O O Hf Hf O O O O O Ge O O O Ra Ge O O O Ra Ra Ge O Ra O Ge", "tags": "11100110101111110100100100100100010101110111101110000011010011101010010111211112112221122211221212112121222222211222121212121112221211212112111211111111111111111111", "positions_angstrom": [[1.839, 2.982, 10.417], [0.329, 6.251, 13.795], [9.546, 4.144, 12.71], [1.158, 9.436, 7.468], [10.282, 9.322, 8.274], [7.479, 7.147, 11.927], [5.848, 3.307, 17.08], [3.871, 9.848, 6.782], [2.016, 1.75, 11.434], [7.702, 5.45, 6.733], [3.927, 0.186, 9.673], [3.581, 6.764, 10.82], [1.133, 5.282, 11.444], [0.173, 6.475, 15.398], [6.547, 8.574, 12.125], [7.899, 5.622, 11.369], [6.388, 6.367, 6.534], [0.459, 5.208, 16.357], [8.786, 3.986, 9.126], [4.925, 8.612, 6.612], [10.297, 4.474, 9.385], [4.45, 1.598, 9.103], [5.206, 7.167, 7.295], [7.853, 10.306, 10.658], [5.641, 7.363, 8.86], [8.546, 9.056, 5.694], [4.151, 6.269, 12.321], [4.771, 2.083, 7.59], [7.656, 3.997, 5.999], [1.257, 4.453, 10.038], [1.164, 9.407, 5.856], [3.706, 4.853, 8.19], [9.131, 0.048, 6.097], [4.85, 4.963, 9.358], [3.899, 6.18, 7.255], [8.241, 3.305, 10.457], [9.299, 10.493, 7.727], [8.163, 4.139, 11.847], [6.296, 0.701, 12.616], [1.019, 7.779, 15.82], [9.624, 7.906, 7.813], [9.142, 9.325, 10.947], [1.39, 3.892, 13.709], [7.212, 1.838, 13.33], [5.12, 10.032, 10.542], [0.422, 7.996, 5.448], [2.673, 0.457, 10.679], [5.738, 6.388, 11.548], [4.998, 6.432, 10.042], [3.931, 3.467, 7.358], [6.352, 2.299, 7.458], [4.395, 0.877, 6.547], [0.125, 0.099, 5.39], [2.744, 9.601, 5.597], [8.766, 1.413, 13.336], [10.144, 0.588, 13.102], [9.46, 7.758, 6.178], [8.61, 7.818, 10.927], [7.792, 2.586, 6.804], [8.871, 6.288, 5.958], [8.027, 7.011, 13.445], [7.045, 3.298, 12.648], [3.245, 9.734, 18.591], [8.246, 1.367, 5.815], [6.46, 10.032, 11.473], [8.867, 2.793, 8.016], [0.563, 1.368, 11.986], [2.251, 5.004, 8.889], [7.91, 5.144, 8.339], [0.449, 4.918, 12.878], [3.472, 9.816, 8.37], [10.344, 9.472, 9.865], [7.265, 2.588, 18.562], [8.446, 3.445, 16.745], [1.344, 9.072, 24.566], [0.796, 10.094, 18.034], [0.498, 6.932, 18.502], [0.471, 0.359, 14.421], [8.317, 4.125, 19.264], [6.587, 5.574, 24.569], [8.678, 7.076, 18.841], [0.214, 4.031, 18.616], [1.659, 7.322, 22.749], [9.402, 9.077, 24.516], [9.398, 5.581, 24.523], [0.253, 9.31, 20.377], [3.003, 2.022, 20.867], [5.439, 0.324, 24.137], [4.189, 3.831, 22.556], [8.031, 5.577, 23.047], [8.2, 9.077, 20.899], [9.769, 7.414, 20.475], [4.189, 0.324, 22.551], [6.915, 3.826, 22.753], [1.663, 5.375, 19.116], [6.914, 0.325, 22.753], [2.82, 5.479, 20.841], [4.145, 5.584, 24.514], [3.327, 4.142, 18.498], [3.846, 7.131, 13.58], [5.443, 3.826, 24.14], [9.262, 0.243, 20.37], [6.913, 7.326, 22.755], [9.823, 3.573, 20.494], [1.662, 0.324, 22.749], [9.441, 0.325, 22.563], [9.401, 2.075, 24.518], [6.588, 9.076, 24.569], [1.66, 3.828, 22.743], [2.777, 9.073, 23.033], [4.146, 9.076, 24.506], [1.931, 0.455, 19.734], [9.22, 5.392, 17.679], [0.196, 0.324, 24.144], [9.44, 3.828, 22.564], [5.439, 7.325, 24.141], [5.276, 5.423, 20.337], [0.197, 3.824, 24.144], [8.144, 5.936, 21.016], [0.194, 7.322, 24.147], [5.652, 7.865, 19.553], [1.343, 5.57, 24.567], [3.056, 9.015, 20.92], [1.344, 2.077, 24.56], [9.057, 6.623, 15.87], [5.186, 0.835, 17.554], [3.908, 2.509, 17.092], [2.78, 5.575, 23.036], [8.029, 9.076, 23.045], [4.146, 2.076, 24.505], [4.151, 3.719, 20.382], [6.588, 2.075, 24.564], [2.509, 1.717, 18.273], [8.224, 0.875, 18.672], [8.031, 2.075, 23.043], [3.973, 7.266, 20.389], [2.778, 2.077, 23.031], [8.3, 2.1, 20.93], [0.279, 1.696, 20.187], [9.442, 7.322, 22.563], [0.231, 5.509, 20.652], [6.885, 6.278, 19.478], [1.678, 8.407, 17.65], [4.188, 7.324, 22.553], [7.1, 5.62, 17.605], [5.64, 2.628, 19.68], [3.634, 3.551, 15.285], [3.068, 2.045, 12.678], [7.454, 6.804, 15.056], [6.337, 7.858, 15.702], [9.777, 9.669, 12.391], [6.739, 2.126, 14.858], [5.588, -0.071, 20.266], [3.097, 3.541, 13.633], [3.237, 0.924, 15.88], [2.974, 6.984, 18.624], [3.954, 4.669, 12.59], [4.442, 6.244, 16.282], [2.73, 9.542, 13.786], [3.915, 10.243, 17.031], [3.396, 8.74, 16.295], [0.244, 1.788, 16.597], [6.77, 5.096, 14.872], [6.987, 3.623, 15.762]]}, "run_times": ["melt and quench of 2 cells with the learned potential PET-MAD, 64 runs (164 atoms): 2,034 to 4,594 s each on 4 vCPUs (AMD EPYC, Intel Xeon).", "r²SCAN relaxation, 128 runs (164 atoms): 271 to 3,019 s each on 16 vCPUs (AMD EPYC, Intel Xeon).", "HSE06 single point, 4 runs (164 atoms): 438 to 837 s each on 16 vCPUs (AMD EPYC, Intel Xeon)."]}